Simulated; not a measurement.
{"formula": "HgIr2O6", "space_group": "C2/m", "property": "band gap", "method": {"name": "HSE06, without phonons or spin–orbit coupling", "program": "dft", "known_error": "In our one test on a magnet of a 4d or 5d metal HSE06's gap was about 2 eV wider than the measured one, and in 44 magnetic insulators of 3d metals it missed by 0.7 eV on average."}, "notes": ["Whether the gap is direct is judged in the zone of the magnetic cell, which is twice as large as the crystal's primitive cell and folds its bands.", "HSE06 with spin–orbit coupling isn't set up here for magnets.", "Spin–orbit coupling, which is left out, may change this gap.", "An atomic sphere holds only a third to three quarters of a 4d or 5d ion's spin.", "The remaining notes are on the crystal's structure and ground state.", "The magnetic orders were compared without spin–orbit coupling, which is strong on Ir, and can change which is lowest.", "r²SCAN can choose the wrong magnetic order, or give one to a crystal that really has none."], "caution": "Some of these results are doubtful; see the notes after them.", "values": {"band_gap_eV": 0.94, "gap_type": "indirect, but nearly direct", "least_direct_gap_eV": 0.97, "band_gap_with_spin_orbit_eV": null, "sizes_of_the_largest_moments_within_atomic_spheres_μB": {"Ir": 0.77, "O": 0.28}}, "structure": {"cell": {"a": 5.178, "b": 9.221, "c": 4.807, "beta": 93.58}, "sites": [["Hg", "2a", 0, 0, 0], ["Ir", "4h", 0, 0.3346, 0.5], ["O", "4i", 0.3631, 0, 0.276], ["O", "8j", 0.1985, 0.1851, 0.7137]], "relaxed_in": "r²SCAN", "starting_structure": "a calculated one, made by putting other elements into a structure from the Materials Project or the Crystallography Open Database and relaxing it with the learned potential PET-OMat"}, "ground_state": {"method": "r²SCAN", "program": "dft", "energy_above_hull_meV_per_atom": 92, "band_gap_eV": 0.15, "band_gap_with_spin_orbit_eV": 0.0, "magnetic_order": "antiferromagnetic"}, "notes_on_the_results": {"notes": ["HSE06 can hold up moments and open a false gap in a compound of a 4d or 5d metal that is really a metal, as many ruthenates and molybdates are.", "The remaining notes are on the crystal's structure and ground state.", "The crystal's relaxation began in space group P-31m with 9 atoms in the primitive cell, and didn't keep that symmetry.", "By the formula's charges, its Ir has four 5d electrons, and in an octahedron spin–orbit coupling usually leaves such an ion with no moment (J = 0). So the real crystal may well have no moments on Ir, and no order of them. In our tests K₂OsBr₆ and Ba₂YIrO₆ kept their moments even with the coupling, though both are really non-magnetic (Warzanowski et al., doi:10.1103/PhysRevB.108.125120, 2023; and Hammerath et al., arXiv:1707.06027, 2017)."]}, "run_times": {"this_property": ["HSE06 single point with band energies, 3 runs (18 atoms, 36 k-points, spin-polarised): from 27 s (bands at 5 k-points) to 91 s (bands at 9 k-points) on 16 vCPUs, summing to 2.8 min.", "PBEsol+U single point, 6 runs (18 atoms, 12 k-points, spin-polarised): 7 to 22 s each on 4 vCPUs, summing to 65 s.", "PBEsol+U search for the lowest filling of the orbitals (18 atoms, 12 k-points, spin-polarised, light settings): 30 s on 4 vCPUs (Intel Xeon 6975P-C).", "Together these used 51 vCPU-minutes."]}}